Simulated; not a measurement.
{"material": "HfO2 with In on 6.25% of the cation sites and compensating vacancies on 1.56% of the O sites, stress-free", "series": ["HfO2 with 2 X on cation sites and 1 anion vacancy, in a cell of 32 formula units, stress-free: the element X changes", "Fluorite oxides with 2 In on cation sites and 1 anion vacancy, in a cell of 32 formula units, stress-free: the host changes", "HfO2 with 2n In on cation sites and n anion vacancies, in a cell of 32 formula units, stress-free: the number n changes"], "method": "Plane-wave PAW DFT in our DFT code, with static nuclei, in a neutral periodic cell of 32 formula units, Hf30In2O63. Structures were searched with the learned potential PET-MAD, which also proposed the steps, and relaxed on r²SCAN+rVV10's forces at the k-point (¼, ¼, ¼). Values in r²SCAN, PBEsol and LDA are each relaxed again in that functional, on its own lattice, and HSE06's are single points on the r²SCAN+rVV10 structures. Energies, gaps and charges are taken on four k-points that include Γ, after a search for lower electronic states, which also tries spin in the main method, and in the others if the gap is narrow. A gap is between the last filled and the first empty level there, a defect's included. The smooth cutoff is centred at 570 eV, or 510 eV in HSE06. The cell's edges are free and its angles held. The polar phase's long axis is a, its polar and spacer layers alternate along b, and its polar axis is c. Space groups are those of the pure oxides. The starting state was tested for a plateau by relaxing its atoms further, towards 0.001 eV/Å, and then its cell if they moved, and any fall of over 0.5 meV per formula unit was kept. The reversed states and any minimum on a route weren't tested so. The cations are in one fixed quasi-random arrangement. Coordinations are Hoppe's effective ones, with their weighted bond lengths. The dopants' and vacancies' sites aren't searched again in the reversed state, so it can differ in energy. Uniform reversal is a climbing elastic band on which the rows of anions along c are held in step, as is the ions' net shift along a and b. The atoms are otherwise free. A barrier is its top over the starting state. That top wasn't tested for a second unstable direction, so a lower way may lie beside it. The polarisation is half the charge that a reversal moves along c, by Berry phases. Those phases, and the images' and the reversed state's energies, are at (¼, ¼, ¼). The steepest slope is the field along c at which the band's own path would run downhill throughout. Nothing is relaxed in a field, so it only estimates the intrinsic coercive field. Real films switch by nuclei and moving walls, at lower fields. The free path holds no atoms, and its barrier depends on the cell's size. It was searched with PET-MAD, on which its way between the saddles rests. The other methods have only the saddle that is highest in the main one.", "known_errors": ["The checks against measurements give mean differences, for r²SCAN+rVV10 unless another method is named. Our marks were set beforehand. A value's is in brackets, and changes between compositions or stresses have to be within 50% of their size, with 80% going the right way.", "The polarisation by the tetragonal route, against spontaneous ones inferred from Y-doped HfO2 films: 12% off on 3 values (mark 20%). This met our marks.", "That polarisation, against √3 times the remanent one of (111) HfO2 films with Ce, Y or Zr: 2.1 times as large on 5 values (mark 20%); the changes are 46% off; 2 of 2 go the right way. This missed our marks. A remanent value counts only the part of a film that is polar and switches.", "The steepest slope of a uniform reversal's energy against its polarisation, on the route where it's least, against the coercive fields along c of (111) HfO2 films with Ce, Y or Zr: 7.7 times as large on 5 values (mark 50%). This missed our marks. Films switch by nuclei and moving walls.", "Barriers have no measured values. Other dopants weren't checked, nor the effects of vacancies or strain.", "VASP's r²SCAN+rVV10 differs by 4% on 22 barriers (of 74 meV per formula unit on average).", "In undoped crystals, on 24 barriers (of 106 meV per formula unit on average), the differences from the RPA are 5% for r²SCAN+rVV10, 7% for r²SCAN, 5% for PBEsol, 9% for LDA and 12% for HSE06.", "The free path is searched twice, the second time harder, and the lower sound one is kept. ", "Our DFT code warns that the Berry phases' mesh is coarse, but 2×2×4 k-points changed 15 polarisations by 0.3% at most.", "Another quasi-random arrangement of the dopants changed 48 uniform barriers by 11% on average, and 37 meV per formula unit at most."], "starting_state": {"r²SCAN+rVV10": {"a_b_c_A": [5.232, 5.028, 5.062], "volume_per_cation_site_A3": 33.29, "by_element": {"In": {"coordination": 6.1, "bond_A": 2.179, "bader_charge_e": 2.01}, "Hf": {"coordination": 6.7, "bond_A": 2.129, "bader_charge_e": 2.73}, "O": {"coordination": 3.4, "bond_A": 2.131, "bader_charge_e": -1.36}}, "mean_anion_shifts_from_fluorite_A": {"tetragonal_along_a": 0.337, "polar_along_c": 0.267, "antipolar_along_c": 0.27}}, "gap_eV": {"r²SCAN+rVV10": 3.94, "HSE06": 5.07}}, "uniform_reversal": {"by the tetragonal structure": {"motion": "The threefold oxygens go back through their fluorite sites, and the same layers end polar.", "barrier_meV_per_formula_unit": {"r²SCAN+rVV10": 65.5, "r²SCAN": 66.2, "PBEsol": 61.5, "LDA": 59.0, "HSE06": 62.8}, "polarisation_uC_per_cm2": {"r²SCAN+rVV10": 50.0, "r²SCAN": 48.5, "PBEsol": 50.5, "LDA": 52.7}, "steepest_slope_as_a_field_there_and_back_MV_per_cm": {"r²SCAN+rVV10": [16.3, 16.6], "r²SCAN": [16.1, 16.3], "PBEsol": [16.2, 16.0], "LDA": [15.3, 15.8]}, "reversed_state's_energy_meV_per_formula_unit": {"r²SCAN+rVV10": -1.6, "r²SCAN": -1.3, "PBEsol": -0.8, "LDA": -0.8}, "r²SCAN+rVV10": {"band": "It began as a straight one by the undistorted tetragonal structure, since a band by way of the relaxed tetragonal minimum was higher.", "anions'_mean_travel_against_the_cations_A": 0.542, "effective_charge_of_an_anion_over_that_travel_e": -1.95, "images": {"charge_switched_uC_per_cm2": [0.0, 6.1, 12.3, 19.1, 26.4, 32.6, 50.1, 66.9, 73.8, 81.0, 87.7, 94.0, 100.1], "energy_meV_per_formula_unit": [0.0, 27.7, 48.9, 62.1, 64.4, 60.9, 65.6, 62.4, 48.2, 26.3, 6.8, -1.6], "largest_force_left_eV_per_A": 0.04}}, "top": {"r²SCAN+rVV10": {"a_b_c_A": [5.188, 5.056, 5.062], "volume_per_cation_site_A3": 33.2, "by_element": {"In": {"bond_A": 2.208, "bader_charge_e": 2.01}, "Hf": {"coordination": 6.4, "bond_A": 2.129, "bader_charge_e": 2.73}, "O": {"coordination": 3.3, "bond_A": 2.132, "bader_charge_e": -1.37}}, "mean_anion_shifts_from_fluorite_A": {"tetragonal_along_a": 0.272, "polar_along_c": -0.087, "antipolar_along_c": -0.057}}, "gap_eV": {"r²SCAN+rVV10": 4.09, "HSE06": 5.17}}}, "with the layers changing roles": {"motion": "The spacer layers turn polar as the polar ones turn into spacers. Halfway is the Pbcn structure, or the tetragonal one where the antipolar shift vanishes.", "barrier_meV_per_formula_unit": {"r²SCAN+rVV10": 95.5, "r²SCAN": 68.1, "PBEsol": 91.8, "LDA": 135.6, "HSE06": 54.6}, "HSE06_along_the_band": {"about": "The r²SCAN+rVV10 top is image 8, where the start is 0. HSE06 was run on each inner image whose r²SCAN+rVV10 energy over the start is positive and exceeds 80% of HSE06's at that top, and its highest counts as its top. Its own path wasn't relaxed.", "energy_by_image_meV_per_formula_unit": {"2": 34.0, "3": 50.9, "4": 46.5, "5": 28.7, "6": 12.6, "7": 28.1, "8": 50.7, "9": 54.6, "10": 39.8}}, "another_way": "In r²SCAN+rVV10 this band keeps an antipolar shift halfway, as the Pbcn structure does. A second band to the same state, begun by the tetragonal structure, has a barrier of 67.9 meV per formula unit. So this route's other values aren't for the lowest way to that state.", "polarisation_uC_per_cm2": {"r²SCAN+rVV10": 50.1, "r²SCAN": 48.5, "PBEsol": 50.6, "LDA": 52.9}, "steepest_slope_as_a_field_there_and_back_MV_per_cm": {"r²SCAN+rVV10": [17.3, 17.2], "r²SCAN": [15.5, 14.2], "PBEsol": [16.3, 16.1], "LDA": [21.1, 21.3]}, "reversed_state's_energy_meV_per_formula_unit": {"r²SCAN+rVV10": 8.0, "r²SCAN": 7.8, "PBEsol": 9.0, "LDA": 10.0}, "antipolar_shift_near_halfway_A": {"r²SCAN+rVV10": 0.39, "r²SCAN": 0.4, "PBEsol": 0.39, "LDA": 0.33}, "r²SCAN+rVV10": {"anions'_mean_travel_against_the_cations_A": 0.545, "effective_charge_of_an_anion_over_that_travel_e": -1.94, "images": {"charge_switched_uC_per_cm2": [0.0, 9.6, 20.4, 30.9, 40.5, 47.4, 51.6, 56.1, 63.3, 70.9, 80.4, 91.0, 100.3], "energy_meV_per_formula_unit": [0.0, 15.8, 53.5, 83.6, 92.9, 87.3, 81.0, 87.2, 95.6, 87.9, 60.2, 23.7, 8.0], "largest_force_left_eV_per_A": 0.07}}, "top": {"r²SCAN+rVV10": {"a_b_c_A": [5.523, 4.998, 5.133], "volume_per_cation_site_A3": 35.42, "by_element": {"In": {"coordination": 5.4, "bond_A": 2.136, "bader_charge_e": 2.0}, "Hf": {"coordination": 5.7, "bond_A": 2.082, "bader_charge_e": 2.73}, "O": {"coordination": 2.9, "bond_A": 2.086, "bader_charge_e": -1.36}}, "mean_anion_shifts_from_fluorite_A": {"tetragonal_along_a": 0.482, "polar_along_c": -0.084, "antipolar_along_c": 0.316}}, "gap_eV": {"r²SCAN+rVV10": 3.85, "HSE06": 4.96}}}, "across the cation planes": {"motion": "The threefold oxygens go on through a plane of cations, by the Pbcm structure. That moves charge the opposite way to the other two routes.", "barrier_meV_per_formula_unit": {"r²SCAN+rVV10": 180.3, "r²SCAN": 190.2, "PBEsol": 178.7, "LDA": 178.5, "HSE06": 205.9}, "polarisation_uC_per_cm2": {"r²SCAN+rVV10": 68.4, "r²SCAN": 69.3, "PBEsol": 68.0, "LDA": 67.8}, "steepest_slope_as_a_field_there_and_back_MV_per_cm": {"r²SCAN+rVV10": [20.3, 18.2], "r²SCAN": [21.0, 19.1], "PBEsol": [20.4, 18.3], "LDA": [21.1, 18.7]}, "reversed_state's_energy_meV_per_formula_unit": {"r²SCAN+rVV10": 11.9, "r²SCAN": 11.7, "PBEsol": 11.7, "LDA": 12.5}, "r²SCAN+rVV10": {"anions'_mean_travel_against_the_cations_A": 0.708, "effective_charge_of_an_anion_over_that_travel_e": -2.04, "images": {"charge_switched_uC_per_cm2": [0.0, 7.1, 17.1, 30.7, 48.4, 68.4, 87.9, 105.0, 119.0, 129.5, 136.8], "energy_meV_per_formula_unit": [0.0, 9.7, 46.2, 101.4, 155.9, 180.3, 158.0, 106.0, 53.1, 20.8, 11.9], "largest_force_left_eV_per_A": 0.03}}, "top": {"r²SCAN+rVV10": {"a_b_c_A": [5.256, 4.991, 4.985], "volume_per_cation_site_A3": 32.7, "by_element": {"In": {"coordination": 5.9, "bond_A": 2.161, "bader_charge_e": 2.01}, "Hf": {"coordination": 6.1, "bond_A": 2.112, "bader_charge_e": 2.71}, "O": {"coordination": 3.1, "bond_A": 2.103, "bader_charge_e": -1.36}}, "mean_anion_shifts_from_fluorite_A": {"tetragonal_along_a": 0.347, "polar_along_c": 0.611, "antipolar_along_c": 0.611}}, "gap_eV": {"r²SCAN+rVV10": 3.89, "HSE06": 4.94}}}}, "easiest_uniform_route": {"r²SCAN+rVV10": "by the tetragonal structure", "r²SCAN": "by the tetragonal structure or with the layers changing roles (within 2 meV)", "LDA": "by the tetragonal structure", "HSE06": "with the layers changing roles", "note": "r²SCAN+rVV10 counts the second band with the layers changing roles. The other methods have only the first bands."}, "lowest_free_path_found": {"search": "PET-MAD relaxed 14 paths, towards 3 reversed states. The one that was kept, by its r²SCAN+rVV10 top, began as the route by the tetragonal structure, taken as a moving front. It has 2 high summits in PET-MAD, of which r²SCAN+rVV10 refined 2. No path began from the second, lower band with the layers changing roles, which might have led to a lower one.", "barrier_meV_per_formula_unit": {"r²SCAN+rVV10": 58.3, "r²SCAN": 57.1, "PBEsol": 53.7, "LDA": 53.1, "HSE06": 53.5}, "r²SCAN+rVV10": {"barrier_eV_per_cell": 1.87, "barrier_over_the_lowest_uniform_one": 0.89, "rows_of_oxygen_at_the_top": {"under a fifth of the way": 1, "on their way": 7, "over four fifths of the way": 0}}, "top": {"r²SCAN+rVV10": {"a_b_c_A": [5.197, 5.059, 5.074], "volume_per_cation_site_A3": 33.35, "by_element": {"In": {"coordination": 5.7, "bond_A": 2.166, "bader_charge_e": 1.99}, "Hf": {"coordination": 6.4, "bond_A": 2.125, "bader_charge_e": 2.73}, "O": {"coordination": 3.3, "bond_A": 2.128, "bader_charge_e": -1.36}}, "mean_anion_shifts_from_fluorite_A": {"tetragonal_along_a": 0.29, "polar_along_c": 0.096, "antipolar_along_c": 0.068}}, "gap_eV": {"r²SCAN+rVV10": 4.24, "HSE06": 5.35}}}, "changes": {"from": "HfO2, stress-free", "the barrier to uniform reversal by the tetragonal structure, in meV per formula unit": {"r²SCAN+rVV10": -20.1, "r²SCAN": -18.4, "PBEsol": -18.3, "LDA": -19.9, "HSE06": -17.4, "methods_agree_on_the_sign": "yes"}, "the barrier to uniform reversal with the layers changing roles, in meV per formula unit": {"r²SCAN+rVV10": 2.7, "PBEsol": 1.5, "LDA": 1.0, "methods_agree_on_the_sign": "too close to tell"}, "the barrier to uniform reversal across the cation planes, in meV per formula unit": {"r²SCAN+rVV10": 12.6, "r²SCAN": 8.2, "PBEsol": 8.2, "LDA": 12.3, "HSE06": 5.8, "methods_agree_on_the_sign": "yes"}, "the barrier on the lowest free path found, in meV per formula unit": {"methods_agree_on_the_sign": "yes", "note": "The two paths lead to different reversed states, by different routes, which the methods can rank differently."}, "the polarisation that reverses by the tetragonal structure, in μC/cm²": {"r²SCAN+rVV10": -3.9, "r²SCAN": -3.7, "PBEsol": -3.9, "LDA": -4.2, "methods_agree_on_the_sign": "yes"}, "the polarisation that reverses across the cation planes, in μC/cm²": {"r²SCAN+rVV10": 0.2, "r²SCAN": 0.0, "PBEsol": 0.3, "LDA": 0.4, "methods_agree_on_the_sign": "too close to tell"}}, "r²SCAN+rVV10_structure_at_the_top_by_the_tetragonal_structure": {"cell_A": [[10.377, 0.0, 0.0], [0.0, 10.113, 0.0], [0.0, 0.0, 10.123]], "fractional_positions": {"In": "0.9921 0.0072 0.0141; 0.2486 0.5072 0.2690", "Hf": "0.9931 0.0070 0.5257; 0.0011 0.2479 0.2724; 0.0049 0.2511 0.7744; 0.9983 0.5019 0.0203; 0.9973 0.4994 0.5245; 0.9914 0.7378 0.2818; 0.0061 0.7486 0.7744; 0.2590 0.0085 0.2784; 0.2496 0.0022 0.7730; 0.2456 0.2465 0.0236; 0.2462 0.2529 0.5192; 0.2530 0.4982 0.7682; 0.2611 0.7437 0.0116; 0.2461 0.7495 0.5151; 0.4908 0.0006 0.0245; 0.4948 0.0016 0.5267; 0.5075 0.2460 0.2786; 0.5059 0.2466 0.7719; 0.4948 0.4975 0.0231; 0.4942 0.4996 0.5224; 0.5084 0.7430 0.2777; 0.5073 0.7428 0.7727; 0.7581 0.0000 0.2736; 0.7521 0.0014 0.7756; 0.7422 0.2432 0.0269; 0.7471 0.2491 0.5260; 0.7543 0.4969 0.2707; 0.7556 0.5019 0.7768; 0.7457 0.7480 0.0235; 0.7468 0.7494 0.5262", "O": "0.1444 0.1099 0.1465; 0.1042 0.1189 0.3965; 0.1485 0.1234 0.6455; 0.1050 0.1262 0.8927; 0.0915 0.3652 0.1326; 0.1495 0.3667 0.3873; 0.0979 0.3723 0.6401; 0.1579 0.3682 0.8867; 0.1377 0.6583 0.1438; 0.0989 0.6213 0.4007; 0.1520 0.6237 0.6431; 0.1079 0.6184 0.8914; 0.1542 0.8605 0.3612; 0.0929 0.8705 0.6353; 0.1498 0.8711 0.9002; 0.3966 0.1358 0.1456; 0.3571 0.1317 0.3987; 0.3977 0.1286 0.6475; 0.3509 0.1240 0.8966; 0.3411 0.3922 0.1256; 0.4071 0.3766 0.3891; 0.3459 0.3824 0.6337; 0.4077 0.3778 0.8826; 0.4037 0.6414 0.1372; 0.3574 0.6323 0.3962; 0.3997 0.6299 0.6450; 0.3585 0.6209 0.8916; 0.3266 0.8932 0.1288; 0.4074 0.8841 0.3840; 0.3397 0.8843 0.6334; 0.4032 0.8731 0.8877; 0.6447 0.1138 0.1459; 0.6049 0.1111 0.3949; 0.6477 0.1191 0.6453; 0.5988 0.1159 0.8963; 0.5933 0.3641 0.1361; 0.6580 0.3586 0.3819; 0.5954 0.3652 0.6335; 0.6583 0.3643 0.8848; 0.6497 0.6182 0.1448; 0.6050 0.6111 0.3942; 0.6501 0.6194 0.6462; 0.6065 0.6171 0.8952; 0.5940 0.8655 0.1348; 0.6601 0.8580 0.3806; 0.5925 0.8645 0.6345; 0.6544 0.8649 0.8862; 0.8900 0.1273 0.1482; 0.8525 0.1307 0.3958; 0.8988 0.1374 0.6431; 0.8478 0.1399 0.8884; 0.8436 0.3761 0.1348; 0.9044 0.3840 0.3856; 0.8443 0.3875 0.6342; 0.9094 0.3915 0.8810; 0.8961 0.6157 0.1511; 0.8520 0.6319 0.3951; 0.9004 0.6347 0.6460; 0.8560 0.6334 0.8988; 0.8657 0.8685 0.1397; 0.9072 0.8861 0.3871; 0.8395 0.8917 0.6290; 0.9001 0.8854 0.8755"}}, "run_times": ["tighter r²SCAN+rVV10 relaxations of the phases in our DFT code, 15 runs (95 atoms): 68 to 331 s each on 8 vCPUs (AMD EPYC, Intel Xeon).", "one route's r²SCAN+rVV10 relaxations and elastic bands in our DFT code, with starts and steps from PET-MAD, 4 runs (95 atoms): 963 to 1,583 s each on 4 vCPUs (AMD EPYC).", "a search for paths with PET-MAD, and its r²SCAN+rVV10 saddles in our DFT code (95 atoms): 1,237 s on 8 vCPUs (AMD EPYC).", "a search for paths with PET-MAD, and its r²SCAN+rVV10 saddles in our DFT code (95 atoms): 1,321 s on 16 vCPUs (AMD EPYC).", "r²SCAN+rVV10 single points in our DFT code, with a search for lower electronic states and Bader charges (95 atoms): 1,249 s on 8 vCPUs (AMD EPYC).", "the phases, bands and saddle relaxed again in r²SCAN, in our DFT code, with steps from PET-MAD (95 atoms): 1,395 s on 8 vCPUs (AMD EPYC).", "tighter r²SCAN relaxations of the phases in our DFT code (95 atoms): 482 s on 8 vCPUs (Intel Xeon).", "r²SCAN single points in our DFT code, with a search for lower electronic states (95 atoms): 394 s on 16 vCPUs (AMD EPYC).", "the phases, bands and saddle relaxed again in PBEsol, in our DFT code, with steps from PET-MAD (95 atoms): 1,574 s on 4 vCPUs (AMD EPYC).", "tighter PBEsol relaxations of the phases in our DFT code (95 atoms): 247 s on 8 vCPUs (AMD EPYC).", "PBEsol single points in our DFT code, with a search for lower electronic states (95 atoms): 155 s on 8 vCPUs (AMD EPYC).", "the phases, bands and saddle relaxed again in LDA, in our DFT code, with steps from PET-MAD (95 atoms): 2,057 s on 4 vCPUs (AMD EPYC).", "tighter LDA relaxations of the phases in our DFT code (95 atoms): 194 s on 8 vCPUs (AMD EPYC).", "LDA single points in our DFT code, with a search for lower electronic states (95 atoms): 83 s on 16 vCPUs (AMD EPYC).", "HSE06 single points in our DFT code, with a search for lower electronic states (95 atoms): 81 s on one H200.", "r²SCAN+rVV10 single points in our DFT code, with a search for lower electronic states and Berry phases (95 atoms): 1,792 s on 8 vCPUs (AMD EPYC).", "r²SCAN single points in our DFT code, with a search for lower electronic states and Berry phases (95 atoms): 940 s on 16 vCPUs (AMD EPYC).", "PBEsol single points in our DFT code, with a search for lower electronic states and Berry phases (95 atoms): 285 s on 16 vCPUs (AMD EPYC).", "LDA single points in our DFT code, with a search for lower electronic states and Berry phases (95 atoms): 403 s on 16 vCPUs (AMD EPYC).", "r²SCAN+rVV10 single points in our DFT code, with a search for lower electronic states, 2 runs (95 atoms): 92 to 544 s each on 16 vCPUs (AMD EPYC, Intel Xeon).", "r²SCAN+rVV10 single points in our DFT code, with a search for lower electronic states (95 atoms): 210 s on 8 vCPUs (AMD EPYC).", "one route's r²SCAN+rVV10 relaxations and elastic bands in our DFT code, with starts and steps from PET-MAD (95 atoms): 1,100 s on 8 vCPUs (Intel Xeon).", "HSE06 single points in our DFT code, with a search for lower electronic states (95 atoms): 82 s on one H100."]}